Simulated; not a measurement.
{"formula": "PdSnAs", "space_group": "P2_1/c", "property": "orbital make-up of the electronic states", "method": {"name": "r²SCAN, with Löwdin's projections of the states", "program": "our DFT code", "known_error": "In our tests on 61 crystals, our DFT code and VASP agreed within 0.05 eV on a centre and 1 point on a share nine times in ten, but another choice of orbitals often changes a share by 10 to 60% of itself, and typically moves a centre by 0.1 eV, or by 0.3 for an early metal's d and 0.7 for a metal's p."}, "notes": ["Our DFT code projects the states on free atoms' orbitals, made orthogonal by Löwdin's method, and our own script averages over energy, so counts and shares are approximate.", "A shell's centre is the mean energy of the middle 80% of its filled states, over all its element's atoms, and its marks are the means around their 10% and 90% points. Its count includes its share of the bonds, so a formally empty shell has one too.", "Energies are from the Fermi level, and states are counted down to −12 eV, or −17 for Sn 5s, Sn 5p, As 4s and As 4p. A shell may have gaps between its marks, so its centre is a mean and needn't be a level. Weight in a distant band can pull a mark far out, and the centre too.", "Densities of states are of both spins, and are converged to about 5%, except beside narrow peaks and in dips. Those at the Fermi level are averaged over about 0.1 eV, so beside a steep edge they take in its tail.", "The rest of the states lies in shells that aren't named, such as most elements' outer s, or in no orbital, as between the atoms. Most metals' empty p shells aren't projected on, so their neighbours' counts and shares take in part of that weight.", "These states are calculated without spin–orbit coupling, which would split Sn 5p."], "structure": {"cell": {"a": 6.652, "b": 6.51, "c": 6.594, "beta": 120.56}, "sites": [["Pd", "4e", 0.2217, 0.0108, 0.4994], ["Sn", "4e", 0.3377, 0.6344, 0.6881], ["As", "4e", 0.1583, 0.1321, 0.826]], "relaxed_in": "r²SCAN", "starting_structure": "a calculated one from the Alexandria database"}, "values": {"filled_shells": {"Pd 4d": {"electrons_per_atom": 9.2, "centre_eV": -3.96, "lower_mark_eV": -5.6, "upper_mark_eV": -2.4}, "Sn 5s": {"electrons_per_atom": 1.5, "centre_eV": -7.15, "lower_mark_eV": -9.6, "upper_mark_eV": -2.7}, "Sn 5p": {"electrons_per_atom": 2.3, "centre_eV": -3.24, "lower_mark_eV": null, "upper_mark_eV": -0.8}, "As 4s": {"electrons_per_atom": 1.7, "centre_eV": -11.08, "lower_mark_eV": -12.4, "upper_mark_eV": -4.7}, "As 4p": {"electrons_per_atom": 3.5, "centre_eV": -3.33, "lower_mark_eV": -6.5, "upper_mark_eV": -0.8}}, "states_at_the_fermi_level_per_eV_per_atom": 0.17, "mean_states_per_eV_per_atom_in_ranges_from_the_fermi_level": {"−1.5 to 0 eV": 0.43, "−0.3 to 0 eV": 0.15, "0 to 0.3 eV": 0.23, "0 to 1.5 eV": 0.37}, "shares_at_the_fermi_level_percent": {"As 4p": 41, "Sn 5p": 24, "Pd 4d": 20, "Sn 5s": 8, "As 4s": 4, "the rest": 4}, "states_at_the_fermi_level_per_eV_per_atom_of_its_element": {"Pd 4d": 0.1, "Sn 5s": 0.038, "Sn 5p": 0.12, "As 4s": 0.018, "As 4p": 0.21}}, "ground_state": {"method": "r²SCAN", "program": "our DFT code", "energy_above_hull_meV_per_atom": 13, "magnetic_order": "none"}, "notes_on_the_results": {"notes": ["Part of Sn 5p lies far down, among the s bands, which pull its lower mark down to −8.5 eV, so that isn't given as a value.", "Within 1.5 eV of the Fermi level the density of states, per eV and atom and averaged over about 0.1 eV, is highest (0.56) at −0.60 eV. Within 1.5 eV of the Fermi level it is lowest (0.13) at −0.10 eV."]}, "run_times": {"this_property": ["Our DFT code, r²SCAN single point with density of states (12 atoms, 6×6×6 k-mesh, 1,440-point k-mesh for the density of states): 63 s on 16 vCPUs (AMD EPYC)."]}}